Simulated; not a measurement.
{"formula": "Cu2Al2TeSe3", "space_group": "C2", "property": "point defect", "of": {"defect": "Se on Te's site"}, "method": {"name": "HSE06 supercell at one k-point, with the atoms held where r²SCAN left them after a search in PBEsol, and corrected for its size", "program": "VASP 6.6.1, with our DFT code for the band gap and the permittivities, and pydefect 0.10.1 for the correction", "known_error": "This sort of defect wasn't checked systematically, but donors' levels deeper than 0.1 eV were 0.3 eV from measured ones on average, and anion vacancies' 0.5 eV."}, "notes": ["Charges from +2 to −2 were calculated, in a supercell of 48 atoms whose images lie 10.7 Å apart. There, at one mean-value k-point, away from Γ, VASP relaxed 17 defect structures with PBEsol, and then, with r²SCAN, the best at each charge that the defect held. A relaxation stops, often at its first step in the second functional, once it is predicted to gain under 4 meV more in the first or 8 meV in the second, and that gain is counted. One that runs out of steps may have up to 50 meV left. The size correction (after Kumagai and Oba) uses a static permittivity of 9.1 to 9.6 by axis.", "An electron that might trap itself beside it wasn't sought. Only the nearest neighbours are listed, so longer bonds may be left out.", "The remaining notes are on the crystal's structure and ground state.", "r²SCAN puts Cu's and Ag's filled d levels too high, so such a compound's gap is typically 0.6 to 1.1 eV too narrow, and can close."], "values": {"host_band_gap_eV": 2.09, "stable_charges": [0], "transition_levels": []}, "structure": {"cell": {"a": 12.59, "b": 5.707, "c": 5.71, "beta": 116.33}, "sites": [["Cu", "4c", 0.1308, 0, 0.8678], ["Al", "4c", 0.1294, 0.5241, 0.3908], ["Te", "2a", 0, 0.2559, 0], ["Se", "2b", 0, 0.7636, 0.5], ["Se", "4c", 0.25, 0.2647, 0.746]], "relaxed_in": "r²SCAN", "starting_structure": "a calculated one from the Open Quantum Materials Database"}, "ground_state": {"method": "r²SCAN", "program": "our DFT code", "energy_above_hull_meV_per_atom": 16, "magnetic_order": "none"}, "notes_on_the_results": {"notes": ["VASP then ran HSE06 on two of the defect's structures and on the perfect cell, with the atoms held. Those are the states that were stable in r²SCAN or might become so, and the hybrid hasn't tested any other charge. The valence-band top is the perfect cell's highest level, moved by r²SCAN's step from its k-point to the true top, and the gap of 2.1 eV is HSE06's by our DFT code. These values leave out spin–orbit coupling, which narrows the ground state's gap by 0.04 eV.", "The defect is neutral at every Fermi level, with no level found in the gap. No positive state was found to be stable in the gap. No negative state was found to be stable in the gap (though the crossing (0/−2) lies only 0.27 eV inside the conduction band).", "Counting from the valence-band top, the study from r²SCAN's energies, in the same gap, has no level in the gap.", "At a charge of 0, it has 2 Al at 2.43 Å and 2 Cu at 2.45 Å, where Te had 2 Cu at 2.55 Å and 2 Al at 2.60 Å."]}, "run_times": {"this_property": ["Our DFT code, r²SCAN single point (8 atoms, 48 k-points): 7 s on 4 vCPUs (Intel Xeon 6975P-C).", "Our DFT code, HSE06 single point with band energies (8 atoms, 75 k-points, bands at 2 k-points): 97 s on 16 vCPUs (AMD EPYC).", "Our DFT code, r²SCAN single point with band energies (8 atoms, 5×5×5 k-mesh, bands at 4 k-points): 20 s on 4 vCPUs (AMD EPYC).", "Our DFT code, r²SCAN DFPT Γ-point phonons, permittivity and Born charges with their ground state (8 atoms, 128 k-points, further k-points of its own for the field's response): 79 s on 16 vCPUs (AMD EPYC).", "pydefect, finite-size charge corrections, 16 runs: 2 to 3 s each on 4 vCPUs (AMD EPYC), summing to 39 s.", "Its runs, timed or not, include those on the perfect crystal, and the semilocal search for the defect's structures."]}}